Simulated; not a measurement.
{"formula": "CuAlSe2", "space_group": "I-42d", "property": "relaxed structure and ground state", "method": {"name": "r²SCAN-L", "program": "VASP 6.6.1", "in_general": "The crystal is relaxed with density functional theory in VASP, a plane-wave PAW code, using r²SCAN-L, a meta-GGA functional that takes the density's Laplacian in place of the orbitals' kinetic energy, with spin. DFT starts from a learned potential's guess (PET-MAD or PET-OMat) where that lies near the starting structure, and from the starting structure too where the guess goes far. A few collinear magnetic orders are tried wherever a moment survives, and the relaxation keeps the starting symmetry unless such an order lowers it. All this is at 0 K, for perfectly ordered crystals, without zero-point energy, spin–orbit coupling, a Hubbard U or long-range dispersion forces. VASP gives the energies, forces and stresses, and our own optimiser moves the atoms and the cell, with the stress corrected for the finite cutoff. With moments it converges badly in VASP at these settings. In our tests on 16 small magnets a tenth of its runs failed, and only four crystals had a result after four or more hours on 16 CPUs. Four elements that it doesn't take here converged in it to energies that seem too low by over 0.1 eV per atom, and a compound could do the same.", "caveats": ["In our tests this functional took one or more elements, which it isn't run on, to energies that seem too low by over 0.1 eV per atom. A compound could do the same."]}, "structure": {"cell": {"a": 5.612, "c": 11.05}, "sites": [["Cu", "4a", 0, 0, 0], ["Al", "4b", 0, 0, 0.5], ["Se", "8d", 0.2543, 0.25, 0.125]], "relaxed_in": "r²SCAN-L", "starting_structure": "a measured one from the Crystallography Open Database", "before_relaxation": {"space_group": "I-42d", "cell": {"a": 5.617, "c": 10.922}, "sites": [["Cu", "4a", 0, 0, 0], ["Al", "4b", 0, 0, 0.5], ["Se", "8d", 0.26, 0.25, 0.125]]}}, "values": {"volume_Å3_per_atom": 21.75, "density_g_per_cm3": 4.74, "formation_energy_eV_per_atom": -0.707, "band_gap_eV": 1.25, "least_direct_gap_eV": 1.25, "magnetic_order": "none"}, "measured": ["Measured at an unlisted temperature: a = 5.617 Å and c = 10.922 Å (Hahn et al., Zeitschrift für anorganische und allgemeine Chemie 271, 153, 1953; COD 1542202). The relaxed volume is 1.0% larger. In the measured cell, the relaxed fractional coordinates put every atom within 0.04 Å of its measured place."], "notes_on_the_results": {"notes": ["Relaxed CuAlSe₂: space group I-42d, 8 atoms in the primitive cell, 21.75 Å³ per atom, 4.74 g/cm³", "Neighbours: Cu has 4 Se at 2.43 Å [CuSe₄ tetrahedron]. Al has 4 Se at 2.40 Å [AlSe₄ tetrahedron]. Se has 2 Al at 2.40 Å and 2 Cu at 2.43 Å. The shortest Cu–Cu distance is 3.94 Å, Cu–Al 3.94 Å and Al–Al 3.94 Å.", "Formation energy: −0.707 eV per atom, from fcc Cu (space group Fm-3m), fcc Al (space group Fm-3m) and trigonal Se (space group P3_121).", "Magnetism: no moments survive from a start with parallel spins.", "Band gap (r²SCAN-L): 1.25 eV, direct, at Γ."]}, "run_times": {"this_calculation": ["VASP, r²SCAN-L single point, 2 runs (8 atoms): 2.6 min (147 k-points) and 3.8 min (32 k-points, spin-polarised, light settings) on 4 vCPUs (AMD EPYC).", "The learned potential PET-OMat, finite-difference Hessian to precondition DFT's relaxation (8 atoms): 8 s on 4 vCPUs (AMD EPYC).", "VASP, r²SCAN-L relaxation (8 atoms, 32 k-points, 3 steps): 5.7 min on 16 vCPUs (AMD EPYC).", "VASP, r²SCAN-L single point with band energies (8 atoms, 75 k-points, bands at 41 k-points): 5.0 min on 4 vCPUs (AMD EPYC).", "Together these used 2.3 vCPU-hours."]}}